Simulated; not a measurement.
{"formula": "MoIr5Ga4", "space_group": "P4/mmm", "property": "Bader charges", "method": {"name": "r²SCAN, with Bader's analysis of the density", "program": "our DFT code", "known_error": "In our tests on over 100 crystals, our DFT code's and VASP's mean charges of an element differed by 0.01 e in the median, and by about 0.3 e at most, in perchlorates, where our DFT code's match a calculation with all the electrons."}, "notes": ["A Bader charge is not an oxidation state: in a salt it's usually smaller, and in an alloy it also counts how the atoms share the space.", "Our own script averages the atoms' charges, and gives any maximum of the density on a bond between two like atoms of a non-metal or metalloid to those atoms.", "Electrons between the atoms, as in an electride, count as an atom's unless the density has a maximum there.", "The values leave out spin–orbit coupling."], "values": {"mean_charges_e": {"Mo": 0.98, "Ir": -0.88, "Ga": 0.86}, "mean_basin_volumes_Å3": {"Mo": 12.9, "Ir": 17.7, "Ga": 9.7}}, "structure": {"cell": {"a": 2.895, "c": 16.744}, "sites": [["Mo", "1a", 0, 0, 0], ["Ir", "1d", 0.5, 0.5, 0.5], ["Ir", "2h", 0.5, 0.5, 0.1099], ["Ir", "2h", 0.5, 0.5, 0.3044], ["Ga", "2g", 0, 0, 0.2082], ["Ga", "2g", 0, 0, 0.4026]], "relaxed_in": "r²SCAN", "starting_structure": "a calculated one from the Alexandria database"}, "ground_state": {"method": "r²SCAN", "program": "our DFT code", "energy_above_hull_meV_per_atom": 57, "magnetic_order": "none"}, "run_times": {"this_property": ["Our DFT code, r²SCAN single point with Bader charges (10 atoms, 576 k-points): 22 s on 4 vCPUs (AMD EPYC)."]}}